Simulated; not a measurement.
{"title": "F₂ breaking the Ge–Si back bond of (*Si)₂GeF₂, on Si(100)-(2×1), with one F on each dimer atom (after 1 F₂)", "sort": "cleavage of a back bond", "process": "chemical etching, by neutral molecules or atoms in a vacuum, with no ions, light or solvent", "equation": "(*Si)₂GeF₂ + F₂(g) → (*Si)GeF₃ + *SiF", "notation": "A star marks an atom that is bound to the rest of the solid, a dot a dangling bond, and (g) one molecule or atom in the gas.", "surface": "Si(100)-(2×1), with one F on each dimer atom. Ge took the place of the reacting Si atom. The surface had already been through (*Si)₂(*SiF)GeF + F₂(g) → (*Si)₂GeF₂ + *SiF₂. Each earlier step gave the lowest such product that a search found, whatever its barrier.", "molecules": ["F₂, fluorine"], "series": [{"series": "A molecule breaks one of a surface atom's bonds (the proton's relay: none; the surface: Si(100)-(2×1), with one F on each dimer atom; the site: 1; the bond: to *Si (a back bond); the atom's end groups: F₂; the atom's bonds to the solid: 2; the earlier steps: 1 × F₂; the reacting element: Ge)", "what_changes": "the etchant", "here": "F₂"}, {"series": "A molecule breaks one of a surface atom's bonds (the etchant: F₂; the proton's relay: none; the surface: Si(100)-(2×1), with one F on each dimer atom; the site: 1; the bond: to *Si (a back bond); the atom's end groups: F₂; the atom's bonds to the solid: 2; the earlier steps: 1 × F₂)", "what_changes": "the reacting element", "here": "Ge"}, {"series": "A molecule breaks one of a surface atom's bonds (the etchant: F₂; the proton's relay: none; the surface: Si(100)-(2×1), with one F on each dimer atom; the site: 1; the atom's end groups at first: F; the reacting element: Ge; the kind of bond: one to the solid; the earlier steps' gas: F₂)", "what_changes": "the number of earlier steps on that atom, and where an atom has unlike bonds the one that breaks", "here": "1, (*Si)₂GeF₂, bond to *Si (a back bond)"}, {"series": "A molecule breaks one of a surface atom's bonds (the etchant: X₂; the proton's relay: none; the surface: Si(100)-(2×1), with one X on each dimer atom; the site: 1; the bond: to *Si (a back bond); the atom's end groups: X₂; the atom's bonds to the solid: 2; the earlier steps: 1 × X₂; the reacting element: Ge)", "what_changes": "the halogen X", "here": "F"}], "method": {"slab": "The slab was cut from the bulk crystal, with 7 atomic layers and an H-capped back. The lowest 2 layers and their H are held. For this record DFT relaxed all but the 32 held atoms of the slab's 82 (GeSi₅₅H₁₆F₁₀), in a periodic cell of 10.87 by 10.87 Å at 90° (1.18 nm²) that is 25 Å high.", "dft": "Plane-wave PAW DFT, with a cutoff of 570 eV (around which the plane waves fade out), a 2×2 mesh of k-points shifted from Γ by 0.5 and 0.5 of a step, Gaussian smearing of 0.01 eV and a dipole correction. Each gas is one molecule in a box, at the same cutoff. Structures were converged on r²SCAN+rVV10's own forces, to 0.03 eV/Å unless a doubt says otherwise, by our optimiser, in which a learned potential only chooses the next point. Each energy is then a single point with a search for lower electronic states, magnetic ones included. The values in HSE06-D3(BJ), rev-vdW-DF2, RPBE and ωB97M-V are such single points on r²SCAN+rVV10's structures, and not those methods' own minima or saddles. RPBE has no dispersion term, so can put a state that dispersion binds, as it does a large adsorbed molecule, far too high.", "search": "Paths were searched with the potential PET-MAD (PET-MAD-S 1.6, learned from r²SCAN without spin), with D3(BJ) added. From 2 choices of reacting atoms it relaxed 80 poses with the bonds half made, tried to climb from 12 of them to saddles, and drove the bonds from 26 other starts, and found 0 paths. A path, or another reaction altogether, may exist. Beside those counts, a second search from 28 new starts, with another learned potential, offered DFT no further path. Paths that begin after some other reaction were refused. That was so for 29 of the first search's tries, so another reaction may come first. Products with no other broken bond were also sought from every side of the bond. In a further try DFT led the etchant to the bond along 2 open lines, which PET-MAD had helped to choose. On a line, one of the etchant's atoms was held near points 0.2 Å apart while the rest relaxed roughly, and was then let go. Saddles were sought freely from the humps of any line that ended as asked. Of 2 starts, none gave the step's new bonds with no other change, and 2 took the etchant to another atom or bond.", "zero_point_terms": "They are harmonic, from the vibrations of 11 atoms at and around the reacting bonds, with all the others held.", "warnings": "The optimiser's points go through the program's interface for dynamics, which can warn of a trajectory's energy whenever the search jumps to an unrelated structure. A real change of electronic state at a given structure shows against its single point, and is then listed as a doubt."}, "known_errors": ["Where 17 saddles from the same search were set against experiments, mostly for small molecules on silicon and metals, r²SCAN+rVV10's energy from the gas was off by 0.38 eV on average (70% of their mean size), and too low in 16. Against seven measured activation energies of eliminations from silanes, halodisilanes and germanes in the gas, r²SCAN+rVV10 with zero-point terms was off by 0.18 eV on average (8%), and missed our mark on the changes between like reactions (0.28 eV off, or about 100% of their mean size). On those molecules ωB97M-V (7%) and CCSD(T) (5%) met our marks. The highest step of one atom's removal didn't predict the measured activation energies of eight whole etches of Si and SiO₂, and missed our mark. Three of those, all by halogens or their atoms, had a stage for which no path to a stable product was found, and the other five were off by 0.8 eV on average (about 80%).", "In a random 44 steps with a whole barrier, a harder search from another seed moved that by a mean 0.04 eV (3%), and lowered no highest saddle by over 0.05 eV, but in two it found only a barrier 0.3 or 0.5 eV (5 or 48%) higher. Of eight with a partial or stray path, it lowered one by 1.05 eV (75% of those barriers' mean). Of 11 with no barrier, it gave a saddle in one. ", "Energies are electronic ones, extrapolated to no smearing, with no zero-point, thermal or entropy terms and no spin–orbit coupling. They hold for this slab and coverage, and the slab's size wasn't varied for this case.", "A surface that earlier steps prepared may not be in its lowest form. "], "doubts": ["In this step both of the molecule's halves form new bonds. A step in which one atom is taken and the rest escapes as a radical wasn't searched, and may be easier.", "Some of these results are doubtful; see the notes after them."], "reacting_bonds": {"mechanism_searched": "The reacting Ge atom gains F, and the Si atom from which it parts gains F.", "where_the_product's_search_began": "directly", "bonds_to_form": ["Ge49–F83", "Si41–F84"], "bonds_to_break": ["F83–F84", "Ge49–Si41"]}, "outcome": "No path for this step was found, so the barrier is unknown. The search ended thus: “The search with the potential found no path.” The product is the lowest that a separate search with the potential found, relaxed by DFT. That was the first search's, and a lower one was then found.", "values": [{"quantity": "barrier", "definition": "No path was found.", "eV": null}, {"quantity": "reaction energy, with further reactions", "definition": "The energy of the surface after the step less that of the reactants apart. It's negative where the step releases energy. It isn't that of the equation as written, since other bonds have changed too (in the surface after the step, Si41–F83 formed).", "eV": {"r²SCAN+rVV10": -5.94, "HSE06-D3(BJ)": -5.61, "rev-vdW-DF2": -5.6, "RPBE": -4.92, "ωB97M-V": -5.96}, "agreement": "The slab's 4 methods with dispersion agree on the sign, and span 0.36 eV, or 6% of r²SCAN+rVV10's value. RPBE, without dispersion, has the same sign as r²SCAN+rVV10.", "zero_point_term_to_add_eV": {"r²SCAN+rVV10": 0.05}}, {"quantity": "reaction energy to the lowest product found", "definition": "The same equation's energy, to the lowest product of a separate search over sites and conformers, which a learned potential proposed and DFT relaxed. No path to that product was calculated. This case's series take this value. Its route or site: directly. In it Si48 is bonded to F84, Si36, Si56 and Si33; Ge49 is bonded to F73, F83, F81 and Si41; F83 is bonded to Ge49; F84 is bonded to Si48.", "eV": {"r²SCAN+rVV10": -6.89, "HSE06-D3(BJ)": -6.56, "rev-vdW-DF2": -6.46, "RPBE": -5.81, "ωB97M-V": -6.95}, "agreement": "The slab's 4 methods with dispersion agree on the sign, and span 0.49 eV, or 7% of r²SCAN+rVV10's value. RPBE, without dispersion, has the same sign as r²SCAN+rVV10."}], "states": {"about": "All of these are r²SCAN+rVV10's, unless a key names another method. An atom's number is its place in the cell, and a bonded neighbour is any atom within about 1.3 times the sum of the covalent radii, which at a saddle can be a mere contact. Energies count from the surface before the step, with any arriving gas far away. Bader's charges are left out where their basins were doubtful, and on a slab with covalent bonds between like atoms, where their signs can mislead. Löwdin's are on another scale, and are too positive by the electrons that their orbitals miss, as their mean shows. A slab's gap and edges are those of the whole thin slab at its k-points, surface states and underside included, so they aren't the material's own. Those points omit Γ, so they can overstate even the slab's gap, and serve only to compare states. Where a molecule has no bound empty level, its LUMO is a state of its box. The dipole is the whole cell's, and is positive where its positive end is on top.", "in_order": [{"state": "the surface before the step", "is": "a minimum", "lengths_Å": {"Ge49–Si41": 2.39}, "bonded_neighbours_Å": {"Si41": "Si50 2.35, Si37 2.35, Si34 2.37, Ge49 2.39", "Ge49": "F81 1.72, F73 1.77, Si48 2.39, Si41 2.39"}, "loewdin_charges_e": {"Si41": -0.05, "Ge49": 1.04, "mean of all atoms": 0.04}, "gap_eV": {"r²SCAN+rVV10": 1.43, "HSE06-D3(BJ)": 1.89}, "band_edges_from_the_vacuum_eV": {"r²SCAN+rVV10": {"highest_filled": -6.88, "lowest_empty": -5.45}, "HSE06-D3(BJ)": {"highest_filled": -7.26, "lowest_empty": -5.37}}, "dipole_e_Å": -1.13}, {"state": "the arriving gas", "is": "a molecule of F₂", "lengths_Å": {"F83–F84": 1.4}, "bonded_neighbours_Å": {"F83": "F84 1.40", "F84": "F83 1.40"}, "loewdin_charges_e": {"F83": 0.02, "F84": 0.02, "mean of all atoms": 0.02}, "homo_lumo_gap_eV": {"r²SCAN+rVV10": 4.73, "HSE06-D3(BJ)": 7.19}}, {"state": "the surface after the step", "is": "a minimum", "energy_eV": -5.94, "lengths_Å": {"Ge49–F83": 1.91, "Si41–F84": 1.66, "F83–F84": 2.35, "Ge49–Si41": 3.39}, "bonded_neighbours_Å": {"Si41": "F84 1.66, F83 1.81, Si50 2.32, Si34 2.39, Si37 2.58", "Ge49": "F81 1.69, F73 1.71, F83 1.91, Si48 2.36", "F83": "Si41 1.81, Ge49 1.91", "F84": "Si41 1.66"}, "loewdin_charges_e": {"Si41": 0.85, "Ge49": 1.41, "F83": -0.41, "F84": -0.5, "mean of all atoms": 0.05}, "gap_eV": {"r²SCAN+rVV10": 1.48, "HSE06-D3(BJ)": 1.91}, "band_edges_from_the_vacuum_eV": {"r²SCAN+rVV10": {"highest_filled": -6.71, "lowest_empty": -5.24}, "HSE06-D3(BJ)": {"highest_filled": -7.07, "lowest_empty": -5.16}}, "dipole_e_Å": -1.06, "other_bonds_since_the_reactants": "Si41–F83 formed"}]}, "structures": {"about": "Positions in Å of the reacting groups and the atoms that hold them, with the vacuum along +z. The minima and saddles are r²SCAN+rVV10's. The slab is periodic in its plane, so two bonded atoms may be printed a cell apart.", "the surface before the step": "Si34 2.73 8.18 12.45; Si37 5.42 5.41 12.29; Si41 4.19 6.82 13.72; Si48 1.33 3.96 13.72; Ge49 2.59 5.56 14.98; Si50 5.98 7.68 14.97; F73 1.35 6.80 15.22; F81 2.92 5.23 16.64", "the surface after the step": "Si34 2.72 8.16 12.45; Si37 5.31 5.58 12.43; Si41 4.08 7.10 14.11; Si48 1.19 3.79 13.55; Ge49 1.95 4.86 15.51; Si50 6.13 7.68 15.05; F73 1.05 6.26 15.89; F81 2.43 4.30 17.03; F83 3.63 5.55 14.93; F84 3.19 7.83 15.30"}, "notes_on_the_results": {"doubts": ["By the surface after the step, Si41–F83 formed too. The equation doesn't show that, and the energies include it.", "In the surface after the step F83 bridges Si41 and Ge49, which the equation doesn't show."]}, "run_times": ["r²SCAN+rVV10 relaxation, with the learned potential PET-MAD choosing the steps, 11 runs (80 to 84 atoms): 28 to 89 s each on 16 vCPUs (AMD EPYC, Intel Xeon).", "r²SCAN+rVV10 single point, with a search for lower electronic states, 14 runs (80 to 84 atoms): 47 to 185 s each on 16 vCPUs (AMD EPYC, AMD EPYC 9755, Intel Xeon).", "search for the lowest product with the learned potential PET-MAD and D3(BJ), 2 runs (82 to 84 atoms): 148 to 406 s each on 16 vCPUs (AMD EPYC, Intel Xeon).", "r²SCAN+rVV10 relaxation of a molecule in the DFT code, with the learned potential PET-MAD choosing the steps (2 atoms): 16 s on 8 vCPUs (AMD EPYC).", "r²SCAN+rVV10 single point of a molecule in the DFT code, with a search for lower electronic states (2 atoms): 18 s on 8 vCPUs (AMD EPYC).", "relaxations with the learned potential PET-MAD and D3(BJ) (82 atoms): 217 s on 8 vCPUs (AMD EPYC).", "search for the step's paths with the learned potential PET-MAD and D3(BJ), 2 runs (84 atoms): 1,263 to 3,869 s each on 16 vCPUs (AMD EPYC).", "starts for a second search with the learned potential PET-MAD and D3(BJ), 2 runs (84 atoms): 246 to 285 s each on 8 vCPUs (AMD EPYC).", "searches for saddles and their ends with a learned potential, and not DFT, 2 runs (84 atoms): 189 to 221 s each on one shared H100.", "rev-vdW-DF2 single point of a molecule in the DFT code, with a search for lower electronic states (2 atoms): 8 s on 8 vCPUs (AMD EPYC).", "RPBE single point of a molecule in the DFT code, with a search for lower electronic states (2 atoms): 5 s on 8 vCPUs (AMD EPYC).", "HSE06-D3(BJ) single point of a molecule in the DFT code, with a search for lower electronic states (2 atoms): 14 s on 8 vCPUs (AMD EPYC).", "ωB97M-V single point of a molecule in the DFT code, with a search for lower electronic states (2 atoms): 33 s on 8 vCPUs (AMD EPYC).", "rev-vdW-DF2 single point, with a search for lower electronic states, 3 runs (82 to 84 atoms): 41 to 66 s each on 16 vCPUs (AMD EPYC).", "RPBE single point, with a search for lower electronic states, 3 runs (82 to 84 atoms): 39 to 49 s each on 16 vCPUs (AMD EPYC).", "HSE06-D3(BJ) single point, with a search for lower electronic states, 2 runs (82 to 84 atoms): 18 to 21 s each on one H200.", "ωB97M-V single point, with a search for lower electronic states, 2 runs (82 to 84 atoms): 38 to 46 s each on one H200.", "r²SCAN+rVV10 force constants by finite differences in the DFT code, 6 runs (82 to 84 atoms): 532 to 1,196 s each on 16 vCPUs (AMD EPYC 9755).", "r²SCAN+rVV10 force constants by finite differences in the DFT code (2 atoms): 20 s on 8 vCPUs (AMD EPYC).", "r²SCAN+rVV10 search for saddles and their ends in the DFT code, with the learned potential PET-MAD choosing the steps (84 atoms): 1,185 s on 16 vCPUs (AMD EPYC).", "rev-vdW-DF2 single points on 3 structures in the DFT code, with a search for lower electronic states (84 atoms): 223 s on 16 vCPUs (AMD EPYC).", "RPBE single points on 3 structures in the DFT code, with a search for lower electronic states (84 atoms): 123 s on 16 vCPUs (AMD EPYC).", "HSE06-D3(BJ) single points on 3 structures in the DFT code, with a search for lower electronic states (84 atoms): 40 s on one H200.", "search for open lines to the bond with the learned potential PET-MAD and D3(BJ) (84 atoms): 741 s on 16 vCPUs (AMD EPYC).", "r²SCAN+rVV10 search for a direct attack in the DFT code, with the learned potential PET-MAD choosing the steps, 2 runs (84 atoms): 456 to 479 s each on 16 vCPUs (AMD EPYC).", "search for an intact product with the learned potential PET-MAD and D3(BJ) (84 atoms): 355 s on 16 vCPUs (AMD EPYC).", "HSE06-D3(BJ) single point, with a search for lower electronic states (84 atoms): 420 s on 16 vCPUs (Intel Xeon).", "ωB97M-V single point, with a search for lower electronic states (84 atoms): 1,765 s on 16 vCPUs (Intel Xeon)."]}